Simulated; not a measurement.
{"material": "amorphous SiO₂/largely crystalline HfO₂ with an oxide layer of 50% Ag and 50% V", "family": "dipole layers between amorphous silica and largely crystalline hafnia", "design": {"dopant": "Ag", "codopant": "V", "share": 50}, "added_cations_1e14_per_cm2": {"Ag": 3.63, "V": 3.63}, "method": "Learned potentials made this structure. NEP89 quenched the two films, and PET-MAD relaxed them, and then, with every mass set to 25 u, melted the middle of the stack at 5000 K, held it at 3200 K for 4.5 ps, cooled it to 1400 K in 9 ps and then to 100 K, and relaxed it. r²SCAN at 500 eV (PAW, Γ point, dipole correction) then relaxed it for up to 12 steps, towards 0.12 eV/Å. Atoms tagged 0 stayed where the potentials put them, and those tagged 2 moved as one body. The undoped stacks' and crystalline oxides' values were calculated beforehand in the DFT code, with the same PAW files. A threshold shift is the vacuum step of a blank, which is the same stack with a layer of HfO₂, less this stack's.", "check_against_measurements": "This method missed its check: for six elements, differences between mean shifts were 0.32 V off, where 0.25 was allowed and predicting no change gives 0.44. That supports a large change's direction, and not its size. The other quantities are unchecked. No measured shift was compared for Ag. No measured shift was compared for V.", "limits": "There is no silicon channel, gate metal or fixed charge, and the layer was put at the interface by hand. The potentials have no explicit long-range electrostatics. PET-MAD's energies favour large dipoles more than r²SCAN's do, so it probably exaggerates differences between layers. The slab's free faces can set its gap. The melt's height is fixed by an assumed volume for each oxide, which the added thickness mostly repeats.", "note": "This is one small glass. Its step scatters from glass to glass by 0.6 to 1.2 V, depending on the layer, so only the mean of many is a prediction. A state's shares are as the DFT code divides it among the atoms, and another division would give other shares.", "zero_of_the_shifts": "The blank only adds HfO₂ to HfO₂, which should shift nothing, yet its vacuum step lies 0.26 ± 0.05 V from that of the stack with no layer, for an unknown cause. So the zero of these shifts is unsure by about that much, and those from the blank were mostly more negative than the measured ones.", "threshold_shift_of_all_cells_V": {"mean": -0.588, "standard_error": 0.077, "cells": 123, "mean_from_the_stack_with_no_layer": -0.32}, "r2SCAN": {"vacuum_step_hafnia_less_silica_eV": -0.162, "slab_gap_eV": 1.152, "highest_filled_state_shares": {"O": 0.39, "Si": 0.02, "Hf": 0.02, "V": 0.01, "Ag": 0.56}, "lowest_empty_state_shares": {"O": 0.26, "Si": 0.01, "Hf": 0.01, "V": 0.71, "Ag": 0.01}, "threshold_shift_V": -0.292, "largest_force_left_eV_per_angstrom": 0.077, "dopants": {"Ag": {"effective_coordination_number": 3.56, "oxygen_bond_angstrom": 2.371, "share_of_its_oxygens_on_Si": 0.81, "share_of_its_oxygens_on_Hf": 0.25}, "V": {"effective_coordination_number": 3.9, "oxygen_bond_angstrom": 1.735, "share_of_its_oxygens_on_Si": 0.25, "share_of_its_oxygens_on_Hf": 0.62}}, "Si_O_Si_bridges": 41, "oxygens_on_one_Si": 14, "O_O_bonds": 0}, "structure_from_the_learned_potentials": {"cell_angstrom": [10.5, 10.5, 30.0], "elements": "O O Si Si Si O O O Si O O Si O O Si O Si O Si Si O O O O O Si O Si O O O O Si O Si Si O O Si O O O O Si O O O O O O Si O O Si O O O O O O Si O Si O Si Si O O O Si Si O O O O O O O Hf O O Hf O Hf O Hf Hf O Hf O Hf Hf O O Hf O O O Hf O O O O O O Hf O O Hf O O Hf O O Hf O Hf O Hf O Hf Hf Hf O Hf O Hf O O O Hf O O O O O O O O O Hf O O Hf O O O O O O O O O O V V V Ag V Ag Ag O O Ag", "tags": "11100011100110011011101000011110000000100010011110101111001111101011100022111121112122111221121122212221122111211111211112212211121212112211111211111111111111111111", "positions_angstrom": [[5.407, 9.099, 11.11], [9.303, 1.558, 10.706], [0.867, 6.792, 11.316], [5.177, 0.056, 7.147], [10.236, 8.836, 7.533], [8.065, 0.122, 8.846], [2.793, 3.881, 12.505], [3.731, 0.533, 10.491], [0.835, 6.52, 17.4], [1.141, 4.42, 7.926], [4.697, 5.555, 5.966], [1.243, 4.06, 13.003], [2.843, 8.506, 16.869], [2.021, 5.082, 5.562], [1.091, 3.98, 6.36], [2.746, 10.111, 13.182], [3.686, 0.822, 13.709], [6.965, 6.523, 7.11], [8.067, 0.47, 10.412], [4.566, 4.085, 9.537], [1.08, 6.28, 9.745], [5.476, 10.496, 8.71], [9.903, 7.45, 11.269], [4.266, 1.364, 6.748], [8.49, 2.088, 7.117], [3.159, 6.142, 6.092], [2.283, 10.496, 5.776], [5.285, 10.448, 10.336], [0.79, 5.436, 12.198], [1.539, 2.139, 10.395], [5.098, 3.902, 11.068], [9.384, 10.019, 6.737], [2.674, 8.983, 6.29], [4.204, 9.258, 6.868], [2.622, 1.268, 6.76], [8.585, 3.684, 6.773], [8.774, 4.814, 7.954], [2.877, 6.382, 7.679], [2.876, 1.571, 9.638], [6.706, 0.15, 6.541], [2.934, 7.616, 5.408], [1.292, 8.655, 7.122], [0.683, 0.064, 11.759], [8.154, 0.487, 7.268], [1.854, 2.555, 6.182], [8.234, 7.169, 9.419], [3.235, 4.986, 9.722], [5.807, 6.76, 13.471], [3.924, 2.681, 9.083], [9.471, 7.399, 7.34], [4.349, 3.431, 12.468], [7.084, 4.106, 6.183], [5.375, 8.125, 16.37], [0.334, 1.569, 11.354], [6.583, 0.958, 10.817], [2.944, 1.891, 14.697], [10.009, 3.853, 5.927], [5.543, 4.683, 8.33], [0.277, 8.908, 13.697], [1.832, 8.015, 11.794], [9.17, 8.352, 10.156], [4.783, 0.234, 14.772], [1.39, 9.371, 12.65], [2.164, 1.002, 8.32], [6.883, 7.38, 16.437], [2.068, 5.464, 8.743], [6.466, 5.825, 15.934], [4.413, 1.811, 12.614], [0.956, 4.045, 14.55], [8.352, 6.4, 7.972], [6.032, 5.204, 6.856], [10.206, 9.215, 9.113], [9.492, 3.356, 22.947], [1.986, 10.216, 22.328], [9.979, 1.805, 21.038], [0.574, 10.315, 15.995], [9.691, 3.474, 19.29], [8.152, 0.018, 20.462], [3.429, 8.617, 22.777], [4.986, 4.057, 19.589], [7.765, 4.685, 20.869], [9.784, 8.86, 15.422], [10.071, 8.7, 24.592], [6.017, 3.672, 21.424], [2.017, 1.622, 24.253], [3.198, 1.58, 22.59], [4.216, 1.576, 16.26], [5.057, 5.71, 21.674], [6.101, 3.235, 18.038], [4.246, 3.398, 22.743], [8.804, 1.437, 22.743], [0.628, 0.049, 20.739], [9.654, 8.935, 17.641], [6.928, 4.772, 23.488], [6.087, 10.468, 21.594], [2.212, 3.054, 18.838], [9.883, 7.05, 22.706], [7.33, 7.763, 24.518], [6.054, 6.636, 23.567], [3.4, 8.0, 20.861], [9.997, 10.191, 22.452], [1.622, 3.572, 22.454], [2.098, 8.668, 24.407], [6.905, 2.046, 22.203], [7.576, 4.793, 18.241], [0.743, 6.943, 24.167], [1.84, 6.832, 22.468], [2.27, 10.022, 19.538], [8.764, 1.57, 19.234], [2.242, 5.209, 20.329], [2.009, 5.047, 24.476], [8.362, 8.778, 19.129], [6.35, 2.061, 16.195], [7.938, 7.984, 15.415], [3.277, 1.24, 19.241], [4.406, 6.653, 18.459], [8.837, 5.26, 22.708], [7.666, 0.12, 17.908], [0.93, 3.48, 20.448], [7.239, 7.543, 17.986], [1.173, 9.671, 17.748], [3.14, 5.193, 22.768], [0.629, 3.405, 24.148], [10.27, 8.74, 20.439], [8.499, 8.56, 23.113], [10.013, 1.44, 24.435], [5.157, 7.376, 20.376], [10.289, 5.13, 21.074], [2.311, 5.813, 17.173], [7.496, 10.353, 23.111], [3.319, 4.712, 18.54], [10.033, 5.23, 24.488], [8.461, 0.181, 15.218], [5.514, 8.408, 22.33], [7.56, 7.013, 22.101], [7.031, 2.507, 19.646], [4.059, 6.783, 23.828], [4.425, 0.041, 23.015], [2.036, 1.736, 20.892], [0.069, 0.598, 18.825], [0.649, 6.918, 20.588], [4.621, 1.258, 20.85], [6.228, 9.018, 20.012], [0.805, 10.29, 24.041], [9.055, 6.786, 19.708], [4.992, 1.481, 18.216], [1.178, 7.519, 18.675], [8.425, 9.502, 11.024], [10.293, 5.426, 17.965], [0.283, 2.811, 12.404], [2.751, 0.698, 17.305], [0.412, 7.305, 16.074], [4.316, 3.666, 17.027], [3.852, 6.351, 15.23], [3.904, 7.287, 16.792], [7.796, 1.055, 16.467], [8.78, 5.065, 19.362], [10.085, 4.003, 16.239], [5.326, 5.693, 14.556], [0.702, 1.805, 15.154], [5.709, 9.084, 13.254], [8.802, 2.263, 17.145], [5.118, 4.127, 13.734], [10.069, 3.988, 9.942]]}, "structure_after_r2SCAN": {"cell_angstrom": [10.5, 10.5, 30.0], "elements": "O O Si Si Si O O O Si O O Si O O Si O Si O Si Si O O O O O Si O Si O O O O Si O Si Si O O Si O O O O Si O O O O O O Si O O Si O O O O O O Si O Si O Si Si O O O Si Si O O O O O O O Hf O O Hf O Hf O Hf Hf O Hf O Hf Hf O O Hf O O O Hf O O O O O O Hf O O Hf O O Hf O O Hf O Hf O Hf O Hf Hf Hf O Hf O Hf O O O Hf O O O O O O O O O Hf O O Hf O O O O O O O O O O V V V Ag V Ag Ag O O Ag", "tags": "11100011100110011011101000011110000000100010011110101111001111101011100022111121112122111221121122212221122111211111211112212211121212112211111211111111111111111111", "positions_angstrom": [[5.456, 9.024, 11.047], [9.31, 1.566, 10.715], [1.029, 6.998, 11.305], [5.177, 0.056, 7.147], [10.236, 8.836, 7.533], [8.065, 0.122, 8.846], [2.919, 3.917, 12.463], [3.754, 0.484, 10.502], [1.454, 6.545, 17.46], [1.141, 4.42, 7.926], [4.697, 5.555, 5.966], [1.383, 4.227, 12.912], [3.407, 8.577, 16.911], [2.021, 5.082, 5.562], [1.091, 3.98, 6.36], [2.918, 10.295, 13.204], [3.93, 0.947, 13.744], [6.965, 6.523, 7.11], [8.098, 0.466, 10.418], [4.583, 4.078, 9.532], [1.159, 6.356, 9.762], [5.476, 10.496, 8.71], [9.981, 7.457, 11.274], [4.266, 1.364, 6.748], [8.49, 2.088, 7.117], [3.159, 6.142, 6.092], [2.283, 10.496, 5.776], [5.309, 10.405, 10.335], [1.124, 5.749, 12.328], [1.612, 2.125, 10.386], [5.197, 3.994, 11.034], [9.384, 10.019, 6.737], [2.674, 8.983, 6.29], [4.204, 9.258, 6.868], [2.622, 1.268, 6.76], [8.585, 3.684, 6.773], [8.774, 4.814, 7.954], [2.877, 6.382, 7.679], [2.921, 1.539, 9.642], [6.706, 0.15, 6.541], [2.934, 7.616, 5.408], [1.292, 8.655, 7.122], [0.702, 0.37, 12.044], [8.154, 0.487, 7.268], [1.854, 2.555, 6.182], [8.285, 7.119, 9.452], [3.22, 4.922, 9.7], [6.325, 6.8, 13.508], [4.001, 2.636, 9.118], [9.471, 7.399, 7.34], [4.494, 3.528, 12.461], [7.084, 4.106, 6.183], [5.942, 8.174, 16.462], [0.338, 1.759, 11.32], [6.6, 0.918, 10.82], [3.331, 2.039, 14.807], [10.009, 3.853, 5.927], [5.543, 4.683, 8.33], [0.578, 8.907, 13.714], [1.9, 8.344, 11.602], [9.202, 8.342, 10.172], [5.076, 0.289, 14.704], [1.55, 9.593, 12.656], [2.164, 1.002, 8.32], [7.392, 7.336, 16.552], [2.068, 5.464, 8.743], [6.892, 5.821, 15.992], [4.581, 1.91, 12.583], [1.044, 3.961, 14.421], [8.352, 6.4, 7.972], [6.032, 5.204, 6.856], [10.206, 9.215, 9.113], [10.104, 3.385, 22.989], [2.598, 10.246, 22.37], [10.569, 1.845, 21.08], [1.13, 10.286, 16.026], [10.296, 3.472, 19.323], [8.795, 0.023, 20.51], [4.041, 8.646, 22.819], [5.629, 4.121, 19.573], [8.38, 4.683, 20.911], [10.282, 8.831, 15.526], [10.682, 8.729, 24.634], [6.614, 3.678, 21.437], [2.629, 1.651, 24.295], [3.81, 1.609, 22.632], [4.687, 1.634, 16.273], [5.666, 5.741, 21.704], [6.708, 3.228, 18.028], [4.858, 3.428, 22.785], [9.415, 1.466, 22.784], [1.215, 0.077, 20.784], [10.198, 8.956, 17.719], [7.539, 4.802, 23.53], [6.687, 10.513, 21.66], [2.839, 3.086, 18.886], [10.495, 7.079, 22.748], [7.941, 7.792, 24.56], [6.666, 6.666, 23.608], [4.024, 8.039, 20.903], [10.609, 10.221, 22.494], [2.233, 3.601, 22.496], [2.71, 8.697, 24.449], [7.515, 2.067, 22.235], [8.197, 4.816, 18.293], [1.355, 6.972, 24.209], [2.452, 6.861, 22.51], [2.849, 10.05, 19.586], [9.333, 1.591, 19.281], [2.843, 5.248, 20.34], [2.621, 5.076, 24.518], [8.932, 8.764, 19.207], [6.831, 1.967, 16.154], [8.486, 7.903, 15.554], [3.859, 1.267, 19.288], [4.974, 6.704, 18.514], [9.448, 5.289, 22.75], [8.181, 0.102, 17.963], [1.539, 3.507, 20.48], [7.756, 7.504, 18.108], [1.734, 9.709, 17.805], [3.752, 5.222, 22.81], [1.241, 3.434, 24.19], [10.895, 8.756, 20.489], [9.111, 8.589, 23.155], [10.624, 1.469, 24.477], [5.772, 7.415, 20.412], [10.899, 5.146, 21.124], [2.941, 5.875, 17.196], [8.108, 10.382, 23.153], [3.946, 4.747, 18.569], [10.645, 5.26, 24.53], [9.02, 0.177, 15.306], [6.125, 8.437, 22.372], [8.169, 7.053, 22.132], [7.586, 2.521, 19.683], [4.67, 6.812, 23.87], [5.036, 0.07, 23.057], [2.625, 1.765, 20.941], [0.642, 0.645, 18.865], [1.256, 6.926, 20.613], [5.221, 1.325, 20.9], [6.819, 9.083, 20.078], [1.416, 10.319, 24.083], [9.669, 6.796, 19.753], [5.539, 1.539, 18.224], [1.781, 7.576, 18.703], [8.464, 9.496, 11.029], [10.989, 5.418, 18.097], [0.264, 3.236, 12.076], [3.279, 0.741, 17.362], [0.958, 7.293, 16.139], [4.916, 3.715, 17.028], [4.358, 6.508, 15.223], [4.447, 7.346, 16.848], [8.278, 1.024, 16.524], [9.39, 5.066, 19.422], [10.591, 4.088, 16.351], [5.768, 5.744, 14.565], [1.029, 1.786, 15.16], [5.789, 9.072, 13.189], [9.156, 2.337, 17.243], [5.312, 4.249, 13.682], [9.742, 4.579, 10.377]]}, "run_times": ["melt and quench of 2 cells with the learned potential PET-MAD, 64 runs (164 atoms): 2,254 to 5,257 s each on 4 vCPUs (AMD EPYC, Intel Xeon).", "r²SCAN relaxation, 126 runs (164 atoms): 85 to 1,202 s each on 16 vCPUs (AMD EPYC, Intel Xeon).", "HSE06 single point, 4 runs (164 atoms): 884 to 1,703 s each on 16 vCPUs (Intel Xeon)."]}